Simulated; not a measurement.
{"formula": "CaGe2VO7", "space_group": "C2", "property": "a calculation that gave no result", "of": {"calculation": "magnetocrystalline anisotropy", "settings": {"functional": "r2SCAN", "self-consistent": false}}, "method": {"name": "magnetocrystalline anisotropy, for the crystal as relaxed in r²SCAN+U (U = 1 eV on V)", "program": "dft"}, "notes": ["The remaining notes are on the crystal's structure and ground state.", "r²SCAN+U can choose the wrong magnetic order, or give one to a crystal that really has none.", "A U can give moments to a compound with one d electron that really has none, as it does the metal SrVO₃, and VO₂, whose ions really pair."], "structure": {"cell": {"a": 6.785, "b": 8.43, "c": 4.732, "beta": 99.27}, "sites": [["Ca", "2a", 0, 0, 0], ["Ge", "4c", 0.2238, 0.274, 0.4265], ["V", "2a", 0, 0.5997, 0], ["O", "2b", 0, 0.1833, 0.5], ["O", "4c", 0.1105, 0.7839, 0.257], ["O", "4c", 0.177, 0.4488, 0.2334], ["O", "4c", 0.2104, 0.6221, 0.7995]], "relaxed_in": "r²SCAN+U (U = 1 eV on V)", "starting_structure": "a calculated one from the Alexandria database"}, "ground_state": {"method": "r²SCAN+U", "program": "dft", "energy_above_hull_meV_per_atom": 63, "magnetic_order": "ferromagnetic"}, "notes_on_the_results": {"notes": ["The anisotropy is not settled, since second variation couldn't be solved, and self-consistent runs alone aren't made for an order of so low a symmetry. The finest k-mesh has 75 points, with a smearing of 0.05 eV."]}, "run_times": {"this_calculation": ["r²SCAN single point with force-theorem magnetic anisotropy, stopped by an error (11 atoms, 75 k-points, spin-polarised): 33 s on 16 vCPUs (AMD EPYC).", "r²SCAN single point (11 atoms, 75 k-points, spin-polarised): 36 s on 4 vCPUs (AMD EPYC).", "pymatgen, Ewald sums of magnetic dipoles: 1 s on 4 vCPUs (AMD EPYC).", "Together these used 11 vCPU-minutes."]}}